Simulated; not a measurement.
{"formula": "C22H15ClN2", "space_group": "P-1", "property": "relaxed structure and formation energy", "method": {"name": "r²SCAN+rVV10", "program": "dft", "known_error": "On molecular and organic crystals with hydrogen in our tests, none with a Hubbard U, it put 14 formation energies 0.1 eV per atom below their measured enthalpies, and made volumes 5% too small, on average. Its competing phases and elements may have used any of our builds. Put on one zero, their energies agreed within 0.13 meV per atom in nine of ten, but about one magnetic run in fifty ended in another state."}, "notes": ["The hull is built from a list of measured and predicted phases of these elements, in the same method. Most of those were relaxed by a learned potential and then loosely by DFT, which in a few left the potential's cell as it was.", "The formation energy leaves out zero-point energy, which matters with so much hydrogen.", "The cohesive energy is relative to free atoms, and not to free molecules.", "An organic compound can lie far above the hull and still keep, since its bonds change only over high barriers.", "The groups are judged by their atoms' distances, and leave out bonds to metals.", "A label such as C1 counts that element's sites, in the structure's order.", "The formation energy is relative to graphite, H₂ molecules, N₂ molecules and Cl₂ molecules.", "Our list of phases has no other structure of this formula, so none was compared.", "In a crystal of molecules, the gap in r²SCAN+rVV10 was typically 35 to 45% narrower than by G₀W₀ in our tests."], "structure": {"cell": {"a": 8.442, "b": 10.098, "c": 10.643, "alpha": 110.88, "beta": 90.3, "gamma": 107.44}, "sites": [["C", "2i", 0.0012, 0.4625, 0.1885], ["C", "2i", 0.0325, 0.5799, 0.3127], ["C", "2i", 0.035, 0.9616, 0.1976], ["C", "2i", 0.0551, 0.8287, 0.7872], ["C", "2i", 0.0805, 0.9622, 0.7676], ["C", "2i", 0.0843, 0.2308, 0.1564], ["C", "2i", 0.1154, 0.3744, 0.1324], ["C", "2i", 0.1245, 0.2473, 0.5709], ["C", "2i", 0.1506, 0.5493, 0.8798], ["C", "2i", 0.1746, 0.0178, 0.1406], ["C", "2i", 0.1742, 0.6424, 0.4186], ["C", "2i", 0.1966, 0.1501, 0.1202], ["C", "2i", 0.2115, 0.4376, 0.7948], ["C", "2i", 0.2283, 0.5483, 0.4656], ["C", "2i", 0.2268, 0.6479, 0.0103], ["C", "2i", 0.2597, 0.7968, 0.4744], ["C", "2i", 0.2638, 0.2082, 0.5801], ["C", "2i", 0.3537, 0.3962, 0.8048], ["C", "2i", 0.3615, 0.6073, 0.568], ["C", "2i", 0.3807, 0.2823, 0.6987], ["C", "2i", 0.3914, 0.8556, 0.5777], ["C", "2i", 0.4415, 0.761, 0.6256], ["H", "2i", 0.0169, 0.8576, 0.2126], ["H", "2i", 0.0331, 0.1959, 0.4817], ["H", "2i", 0.1095, 0.3474, 0.0226], ["H", "2i", 0.1455, 0.7695, 0.7588], ["H", "2i", 0.1633, 0.4286, 0.4223], ["H", "2i", 0.1914, 1.0072, 0.726], ["H", "2i", 0.2445, 0.4459, 0.1742], ["H", "2i", 0.223, 0.8698, 0.4346], ["H", "2i", 0.2648, 0.9591, 0.1115], ["H", "2i", 0.2839, 0.121, 0.4934], ["H", "2i", 0.4024, 0.5333, 0.6035], ["H", "2i", 0.4419, 0.457, 0.8962], ["H", "2i", 0.4561, 0.9755, 0.6213], ["H", "2i", 0.4562, 0.193, 0.2935], ["H", "2i", 0.4915, 0.2512, 0.7063], ["N", "2i", 0.0968, 0.3595, 0.6776], ["N", "2i", 0.2911, 0.7278, 0.1191], ["Cl", "2i", 0.3719, 0.2147, 0.0461]], "relaxed_in": "r²SCAN+rVV10", "before_relaxation": {"source": "a measured one from the Crystallography Open Database", "space_group": "P-1", "cell": {"a": 8.67, "b": 10.194, "c": 10.926, "alpha": 110.2, "beta": 92.26, "gamma": 106.1}, "sites": [["C", "2i", 0.0009, 0.4682, 0.1912], ["C", "2i", 0.0325, 0.5832, 0.311], ["C", "2i", 0.0315, 0.9706, 0.1969], ["C", "2i", 0.0533, 0.8207, 0.7882], ["C", "2i", 0.0786, 0.9532, 0.771], ["C", "2i", 0.0815, 0.237, 0.1601], ["C", "2i", 0.112, 0.38, 0.1376], ["C", "2i", 0.1246, 0.249, 0.576], ["C", "2i", 0.1499, 0.5441, 0.8749], ["C", "2i", 0.1666, 0.0246, 0.1454], ["C", "2i", 0.1726, 0.6455, 0.4166], ["C", "2i", 0.1894, 0.1561, 0.1274], ["C", "2i", 0.2099, 0.4366, 0.7941], ["C", "2i", 0.2239, 0.5542, 0.4675], ["C", "2i", 0.2289, 0.6455, 0.0027], ["C", "2i", 0.2574, 0.7955, 0.4666], ["C", "2i", 0.2614, 0.2127, 0.5858], ["C", "2i", 0.3514, 0.3958, 0.8039], ["C", "2i", 0.3547, 0.6121, 0.567], ["C", "2i", 0.3768, 0.2861, 0.7023], ["C", "2i", 0.3862, 0.8532, 0.5677], ["C", "2i", 0.4341, 0.7621, 0.6188], ["H", "2i", 0.016, 0.878, 0.208], ["H", "2i", 0.042, 0.207, 0.5026], ["H", "2i", 0.104, 0.355, 0.046], ["H", "2i", 0.129, 0.77, 0.771], ["H", "2i", 0.166, 0.451, 0.433], ["H", "2i", 0.17, 0.986, 0.736], ["H", "2i", 0.224, 0.443, 0.1797], ["H", "2i", 0.227, 0.86, 0.424], ["H", "2i", 0.244, 0.971, 0.117], ["H", "2i", 0.282, 0.134, 0.51], ["H", "2i", 0.389, 0.549, 0.602], ["H", "2i", 0.426, 0.45, 0.8847], ["H", "2i", 0.446, 0.955, 0.594], ["H", "2i", 0.475, 0.196, 0.313], ["H", "2i", 0.479, 0.263, 0.716], ["N", "2i", 0.0964, 0.3588, 0.6797], ["N", "2i", 0.2929, 0.726, 0.1056], ["Cl", "2i", 0.3598, 0.2189, 0.059]]}}, "values": {"formation_energy_eV_per_atom": 0.03, "energy_above_hull_meV_per_atom": 237, "cohesive_energy_eV_per_atom": 5.36, "band_gap_eV": 2.73, "gap_is_direct": false, "least_direct_gap_eV": 2.77, "density_g_per_cm3": 1.42, "volume_Å3_per_atom": 10.03, "magnetic_order": "none", "covalent_groups_of_non_metals_per_formula_unit": {"C22H15ClN2": 1}, "dimensions_of_bonding": 0, "is_polar": false, "nearest_neighbours_Å": {"C–H": 1.08, "C–N": 1.16, "C–C": 1.36, "C–Cl": 1.74}, "neighbours": {"C1, C6, C9 and C11": "3 C at 1.38 to 1.51 Å", "C2 and C13": "2 C at 1.38 to 1.46 Å and 1 N at 1.39 Å", "C3, C4, C5, C10, C14, C16, C17, C18, C19, C20, C21 and C22": "1 H at 1.08 to 1.09 Å and 2 C at 1.36 to 1.41 Å (C–C–C 119 to 121°)", "C7": "2 H at 1.10 Å (105° apart) and 2 C at 1.49 and 1.51 Å (C–C–C 116°)", "C8": "1 H at 1.08 Å, 1 C at 1.36 Å and 1 N at 1.37 Å (C–C–N 120°)", "C12": "2 C at 1.39 and 1.40 Å (122° apart) and 1 Cl at 1.74 Å", "C15": "1 N at 1.16 Å and 1 C at 1.40 Å (N–C–C 179°)", "H1, H2, H3, H4, H5, H6, H7, H8, H9, H10, H11, H12, H13, H14 and H15": "1 C at 1.08 to 1.10 Å", "N1": "3 C (1 at 1.37 and 2 at 1.39 Å)", "N2": "1 C at 1.16 Å", "Cl": "1 C at 1.74 Å"}, "lowest_mixture_of_other_formulas": [{"formula": "C", "share_of_atoms": 0.5}, {"formula": "CH4", "space_group": "I-43m", "share_of_atoms": 0.25, "formation_energy_eV_per_atom": -0.258, "structure_is_from": "the Materials Project"}, {"formula": "NH4Cl", "space_group": "P-43m", "share_of_atoms": 0.15, "formation_energy_eV_per_atom": -0.706, "structure_is_from": "the Materials Project"}, {"formula": "NH3", "space_group": "P2_13", "share_of_atoms": 0.1, "formation_energy_eV_per_atom": -0.365, "structure_is_from": "the Materials Project"}], "energy_above_that_mixture_meV_per_atom": 237}, "measured": ["Measured at an unlisted temperature: a = 8.670 Å, b = 10.194 Å, c = 10.926 Å, α = 110.20°, β = 92.26° and γ = 106.10° (Wang et al., Organic letters, 2014; COD 1513412). The relaxed volume is 6.8% smaller. In the measured cell, the relaxed fractional coordinates put every atom but H within 0.18 Å of its measured place, and every H within 0.30 Å. A measured place of H is often rough, above all where it was found with X-rays, which hardly see H and put it too near the atom that it is bonded to."], "notes_on_the_results": {"notes": ["DFT reaches this structure both by itself and after a learned potential has taken the relaxation's first steps. No distortion of lower symmetry was looked for, except any that an order of spins or orbitals brings, so the crystal may be unstable against one.", "Its volume ends 7% smaller than in the measured structure from which it began. The calculation leaves out thermal and zero-point expansion.", "The strongest bonds, judged by their lengths, form separate C₂₂H₁₅N₂Cl groups, and the shortest contact between those is H–H at 2.17 Å. Between atoms other than H it is C–N at 3.29 Å.", "No moments survive from a start with parallel spins.", "The band gap is indirect, from the zone-boundary point k = (0.5, −0.5, 0.5) to a point near k = (0.2, 0.25, −0.49). The least direct gap lies at a point near k = (0.44, 0.32, −0.52). Here k is in the reciprocal axes of the conventional cell."]}, "run_times": {"relaxation_and_ground_state": ["The learned potential PET-MAD, first guess at the structure, which DFT may not use (80 atoms): 81 s on 4 vCPUs (AMD EPYC).", "r²SCAN+rVV10 single point, 2 runs (80 atoms, 12 k-points, spin-polarised): 20 to 26 s each on 16 vCPUs (Intel Xeon).", "r²SCAN+rVV10 relaxation, 5 runs (80 atoms): from 14 s (12 k-points, 2 steps) to 47 s (12 k-points, 10 steps) on 16 vCPUs (Intel Xeon), summing to 2.8 min.", "r²SCAN+rVV10 single point with band energies, 3 runs (80 atoms, 12 k-points): from 17 s (bands at 30 k-points) to 55 s (bands at 84 k-points) on 16 vCPUs (Intel Xeon), summing to 99 s.", "Together these used 89 vCPU-minutes."]}}